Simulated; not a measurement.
{"formula": "Fe3Sb(PO4)4", "space_group": "Pm", "property": "altermagnetism and spin splitting", "method": {"name": "r²SCAN+U (U = 2.5 eV on Fe)", "program": "dft", "known_error": "Its classing of a given order agreed with a second analysis for all 137 antiferromagnets in our tests, so it is as sure as the calculated order and structure."}, "notes": ["These values belong to the calculated collinear order, which may well not be the real one, and another order would have others.", "The values leave out spin–orbit coupling.", "The remaining notes are on the crystal's structure and ground state.", "r²SCAN+U can choose the wrong magnetic order, or give one to a crystal that really has none."], "caution": "The crystal's structure or ground state is in some doubt; see the notes after the results.", "values": {"is_altermagnet": false, "largest_spin_moment_within_a_sphere_μB": 3.98}, "structure": {"cell": {"a": 4.868, "b": 5.973, "c": 9.956, "beta": 91.58}, "sites": [["Fe", "1a", 0, 0, 0], ["Fe", "1a", 0.391, 0, 0.5054], ["Fe", "1b", 0.5063, 0.5, 0.9547], ["Sb", "1b", 0.8834, 0.5, 0.4444], ["P", "1a", 0.5446, 0, 0.8254], ["P", "1a", 0.8392, 0, 0.3123], ["P", "1b", 0.0679, 0.5, 0.1276], ["P", "1b", 0.3242, 0.5, 0.6387], ["O", "1a", 0.1406, 0, 0.3468], ["O", "1a", 0.2385, 0, 0.8513], ["O", "1a", 0.5991, 0, 0.6774], ["O", "1a", 0.7892, 0, 0.1614], ["O", "1b", 0.1494, 0.5, 0.2775], ["O", "1b", 0.2901, 0.5, 0.7889], ["O", "1b", 0.6308, 0.5, 0.609], ["O", "1b", 0.7574, 0.5, 0.1088], ["O", "2c", 0.204, 0.2987, 0.0548], ["O", "2c", 0.1702, 0.3011, 0.5668], ["O", "2c", 0.6927, 0.2014, 0.8999], ["O", "2c", 0.6844, 0.199, 0.3817]], "relaxed_in": "r²SCAN+U (U = 2.5 eV on Fe)", "starting_structure": "a calculated one from the Materials Project"}, "ground_state": {"method": "r²SCAN+U", "program": "dft", "energy_above_hull_meV_per_atom": 76, "magnetic_order": "antiferromagnetic", "kind_of_order_is_decided_in_this_method": false}, "notes_on_the_results": {"notes": ["In the calculated order, spins are opposed in all of the Fe1–Fe3 pairs at 3.85 Å and in all at 3.91 Å. An element's sites are numbered as they come in the structure. The real crystal's pattern can be another.", "It isn't an altermagnet, since a translation takes one spin's atoms to the other's, which makes the two spins' bands the same at every k-point. None of the orders that were searched is one.", "The remaining notes are on the crystal's structure and ground state.", "The magnetic order is undecided, since the lowest states are too close to rank with confidence.", "The ground state's Fermi level lies about 0.7 eV above a gap of about 0.9 eV, with 4 electrons between them for every 48 atoms.", "The crystal comes out as a metal with its U, which suits insulators: a U favours moments, and an order of charges or orbitals that would open a gap can be missed."]}}